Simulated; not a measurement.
{"formula": "Ru5Ir", "space_group": "Cm", "property": "Mössbauer parameters", "of": {"nucleus": "193Ir"}, "method": {"name": "r²SCAN", "program": "dft", "known_error": "These runs use's own PAW data, which differ from the ground state's."}, "notes": ["Spin–orbit coupling is left out, which can move the gradients at and beside Ir. In our tests it moved some heavy elements' by next to nothing, and Bi's in Bi₂Se₃ by over half."], "caution": "The crystal's structure or ground state is in some doubt; see the notes after the results.", "values": {"sites": {"Ir": {"isomer_shift_mm_per_s": 0.97, "quadrupole_splitting_mm_per_s": -0.32, "Vzz_1e21_V_per_m2": -2.07, "asymmetry": 0.12, "Vzz_axis": "at 42° to its shortest bond (to Ru)"}}}, "structure": {"cell": {"a": 9.759, "b": 2.709, "c": 6.353, "beta": 103.58}, "sites": [["Ru", "2a", 0, 0, 0], ["Ru", "2a", 0.0551, 0, 0.6084], ["Ru", "2a", 0.334, 0, 0.6642], ["Ru", "2a", 0.3898, 0, 0.2795], ["Ru", "2a", 0.6667, 0, 0.334], ["Ir", "2a", 0.7227, 0, 0.9439]], "relaxed_in": "r²SCAN", "starting_structure": "a calculated one from the Alexandria database"}, "ground_state": {"method": "r²SCAN", "program": "dft", "energy_above_hull_meV_per_atom": 6, "magnetic_order": "none"}, "notes_on_the_results": {"notes": ["The parameters are for atoms at rest. Velocities are for the γ ray of 73 keV. The splitting has the sign of eQVzz, for the ground level's tabulated quadrupole moment Q of +751 mb (Stone, IAEA, INDC(NDS)-0833, 2021).", "By Löwdin's projections in the DFT code, Ir's d orbitals hold 7.80 electrons, and dxy + dx²−y² − (dxz + dyz)/2 − dz² is +0.03, with z along the axis of Vzz. These counts move charge from anions to cations, so they compare only between sites with like neighbours, and to about 0.03 electron. A positive imbalance makes Vzz more positive, but uneven p orbitals, which aren't counted, often outweigh it.", "The isomer shift is against Ir metal, from the density at the nucleus by a straight line that is fitted to the measured shifts of 7 sites. So few sites make the known error itself unsure, and five of them are complex ions, which we calculated in salts of our own choice.", "The remaining notes are on the crystal's structure and ground state.", "Another structure of this formula, one from Alexandria in space group P-62m, lies 6 meV per atom below the crystal."]}, "run_times": {"this_property": ["r²SCAN single point with electric field gradients (6 atoms, 5,400 k-points): 43 s on 16 vCPUs (Intel Xeon).", "r²SCAN single point with electric field gradients on a coarser k-mesh as a check (6 atoms, 2,450 k-points): 92 s on 4 vCPUs (Intel Xeon).", "r²SCAN single point (6 atoms, 1,152 k-points): 1.9 min on 4 vCPUs (Intel Xeon).", "Together these used 25 vCPU-minutes."]}}